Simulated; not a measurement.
{"formula": "SrCaFeSnO6", "space_group": "F-43m", "property": "plasma frequency and Fermi velocity", "method": {"name": "r²SCAN+U (U = 2.5 eV on Fe)", "program": "The DFT code and BoltzTraP2 26.3.1", "known_error": "In our tests on 28 metals, its plasma frequencies missed the measured ones by 13% in the median and were mostly too high, most of all in the magnets Fe and FeSn, at 1.7 and 2.6 times the measured."}, "notes": ["BoltzTraP2 interpolated the bands from 72 irreducible k-points. The sums over the Fermi surface are at 300 K, without spin–orbit coupling. The plasma frequency is Drude's, unscreened. All electrons are taken to have one mean free path λ, which isn't calculated. Correlations that make electrons heavier are left out.", "These figures depend on the U, and this method can leave a real Mott insulator metallic.", "These are the figures of the magnetic order that is given, and can change much with that order.", "The remaining notes are on the crystal's structure and ground state.", "r²SCAN+U can choose the wrong magnetic order, or give one to a crystal that really has none."], "caution": "The crystal's structure or ground state is in some doubt; see the notes after the results.", "values": {"plasma_frequency_eV": 2.04, "rms_fermi_velocity_1e5_m_per_s": 3.65, "resistivity_times_mean_free_path_1e-16_ohm_m2": 48.2, "spin_polarisation_of_current_percent": 100}, "structure": {"cell": {"a": 7.869}, "sites": [["Sr", "4a", 0, 0, 0], ["Ca", "4b", 0.5, 0.5, 0.5], ["Fe", "4c", 0.25, 0.25, 0.25], ["Sn", "4d", 0.75, 0.75, 0.75], ["O", "24g", 0.0063, 0.25, 0.25]], "relaxed_in": "r²SCAN+U (U = 2.5 eV on Fe)", "starting_structure": "a calculated one from the Alexandria database"}, "ground_state": {"method": "r²SCAN+U", "program": "dft", "energy_above_hull_meV_per_atom": 118, "magnetic_order": "ferromagnetic"}, "notes_on_the_results": {"notes": ["The mean plasma frequency is 2.04 eV for the majority spin and 0.00 eV for the minority spin, which add in squares. In these sums the two spins have 0.15 and 0.00 states per eV and atom. With one relaxation time, the current's spin polarisation is 100%, in favour of the majority spin.", "The remaining notes are on the crystal's structure and ground state.", "The Fe ions lie on a symmetry axis and, by a rough count from the net moment, may have their d level partly filled, and no run started from a Jahn–Teller distortion that alternates from ion to ion. So r²SCAN+U could have missed a gap that needs such a distortion, or an order of the orbitals or charges.", "The crystal comes out as a metal with its U, which suits insulators: a U favours moments, and an order of charges or orbitals that would open a gap can be missed."]}, "run_times": {"this_property": ["r²SCAN+U single point with band energies (10 atoms, 9×9×9 k-mesh, bands at 35 k-points, spin-polarised): 34 s on 4 vCPUs (AMD EPYC).", "r²SCAN+U single point with band energies, 2 runs (10 atoms, 9×9×9 k-mesh, spin-polarised): 13 s (bands at 72 k-points) and 36 s (bands at 320 k-points) on 16 vCPUs (AMD EPYC).", "BoltzTraP2, band interpolation and Boltzmann transport, 2 runs (10 atoms, 8 bands): 4 s (35 irreducible k-points) and 6 s (72 irreducible k-points) on 4 vCPUs (AMD EPYC).", "Together these used 16 vCPU-minutes."]}}